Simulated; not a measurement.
{"formula": "PrSiP3", "space_group": "Pna2_1", "property": "band gap", "method": {"name": "HSE06, without phonons or spin–orbit coupling", "program": "our DFT code", "known_error": "In our tests on six semiconductors with 4f electrons in the core, HSE06's gap was narrower than the measured one, mostly an edge of absorption, by 0.35 eV on average and by up to 0.6."}, "notes": ["HSE06's band edges were sought on its k-mesh, at points where the ground state's bands lie at or near their edges, and where its own levels pointed to a narrower gap. So a place that symmetry doesn't fix is usually taken from those bands, and is only rough.", "Real 4f levels can lie within the gap, and absorb light below it.", "Coordinates of k are in the reciprocal axes of the conventional cell.", "The remaining notes are on the crystal's structure and ground state.", "Pr is calculated as trivalent, with its 4f electrons held in the core, so their moment and levels are left out. Its PAW file is pslibrary's, regenerated with an added f projector that was set by agreement with VASP."], "caution": "The crystal's structure or ground state is in some doubt; see the notes after the results.", "values": {"band_gap_eV": 0.86, "gap_type": "indirect", "valence_top_at": "near k = (0, 0, 0.17)", "conduction_bottom_at": "near k = (0.48, 0, 0)", "least_direct_gap_eV": 0.95, "least_direct_gap_at": "Γ"}, "structure": {"cell": {"a": 5.904, "b": 25.523, "c": 5.738}, "sites": [["Pr", "4a", 0.025, 0.0984, 0], ["Pr", "4a", 0.026, 0.4098, 0.4993], ["Si", "4a", 0.055, 0.7062, 0.4213], ["Si", "4a", 0.1155, 0.2092, 0.4235], ["P", "4a", 0.0187, 0.1281, 0.5025], ["P", "4a", 0.0227, 0.7118, 0.032], ["P", "4a", 0.029, 0.3754, 0.0022], ["P", "4a", 0.0867, 0.2162, 0.0339], ["P", "4a", 0.1836, 0.9977, 0.2979], ["P", "4a", 0.1853, 0.9978, 0.6957]], "relaxed_in": "r²SCAN", "starting_structure": "a calculated one from the Materials Project"}, "ground_state": {"method": "r²SCAN", "program": "our DFT code", "energy_above_hull_meV_per_atom": 0, "band_gap_eV": 0.49, "magnetic_order_without_4f_moments": "none"}, "notes_on_the_results": {"notes": ["The remaining notes are on the crystal's structure and ground state.", "Learned potentials relaxed some other structures of this formula and put them higher, and DFT didn't calculate them, so one may still be lower."]}, "run_times": {"this_property": ["Our DFT code, HSE06 single point with band energies (40 atoms, 12 k-points, bands at 10 k-points): 10 min on 32 vCPUs (AMD EPYC)."]}}